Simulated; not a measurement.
{"formula": "Cu2PdO4", "space_group": "P-1", "property": "band gap and magnetic moments under pressure", "method": {"name": "r²SCAN, from cells of slightly less and more volume with the shape and atoms relaxed, at 0 K", "program": "dft", "known_error": "In our tests of r²SCAN on nine mostly stiff crystals without moments, the gap's dE/d ln V was on average 1.0 eV from the measured one and its dE/dP 7 meV per GPa, though a soft crystal's error per GPa can be many times that, and those tests say nothing of a magnet's slopes."}, "notes": ["The remaining notes are on the crystal's structure and ground state.", "r²SCAN binds monovalent Cu in oxides too weakly against divalent Cu and the metal, by about 0.1 eV for each Cu atom in our test against measurement. So it makes Cu₂O unstable against CuO and Cu, though the real one is stable.", "r²SCAN can choose the wrong magnetic order, or give one to a crystal that really has none."], "caution": "Some of these results are doubtful; see the notes after them.", "structure": {"cell": {"a": 3.11, "b": 4.99, "c": 5.246, "alpha": 66.26, "beta": 80.75, "gamma": 85.03}, "sites": [["Cu", "2i", 0.3253, 0.3035, 0.4316], ["Pd", "1a", 0, 0, 0], ["O", "2i", 0.1136, 0.4235, 0.7422], ["O", "2i", 0.4296, 0.037, 0.2446]], "relaxed_in": "r²SCAN", "starting_structure": "a calculated one from the Alexandria database"}, "values": {"gap_slope_with_pressure_meV_per_GPa": 1.0, "gap_slope_with_log_volume_eV": -0.16, "least_direct_gap_slope_with_log_volume_eV": -1.16, "log_moment_slope_with_log_volume": -0.22, "hydrostatic_bulk_modulus_GPa": 158}, "ground_state": {"method": "r²SCAN", "program": "dft", "energy_above_hull_meV_per_atom": 81, "band_gap_eV": 0.13, "magnetic_order": "antiferromagnetic"}, "notes_on_the_results": {"notes": ["With 1% less and more volume (steps of 0.01 in ln V), and the shape and atoms relaxed, in the same magnetic order, the pressure changes by +1.62 and −1.54 GPa, which is a bulk modulus of 158 GPa. Each 1% of volume changes a by 0.28%, b by 0.29% and c by 0.36%, and the angles too.", "The r²SCAN gap changes by +2 meV when squeezed and by −2 meV when stretched, so dE/d ln V is −0.16 eV and dE/dP is 1.0 meV per GPa.", "The least direct gap changes by +12 meV when squeezed and by −11 meV when stretched, so its dE/d ln V is −1.16 eV and its dE/dP is 7.3 meV per GPa.", "The integral of the spin density's size, which is 0.23 μB per atom, changes by +0.21% when squeezed and by −0.23% when stretched, so d ln m/d ln V is −0.22.", "A slope of under 1 eV in the volume is within the method's error, so even its sign is unsure.", "The remaining notes are on the crystal's structure and ground state.", "The crystal's relaxation began in space group C2/m with 7 atoms in the primitive cell, and didn't keep that symmetry.", "The pattern of the opposed spins is in doubt, since the order that was lowest in rougher runs seems to lack a change of structure by which the ground state gained.", "Against the structure on which the magnetic orders were first compared, the lowest one's relaxation strains the crystal by up to 11.2% and shifts atoms by up to 0.16 Å.", "Without a U, the gap in r²SCAN of a compound with moments on an open d shell can be several times too narrow."]}, "run_times": {"this_property": ["r²SCAN relaxation in a fixed cell, 9 runs (28 atoms, 140 k-points, spin-polarised): from 51 s (1 step) to 5.5 min (4 steps) on 16 vCPUs, summing to 26 min.", "r²SCAN single point, 3 runs (7 atoms, 560 k-points, spin-polarised): 18 to 31 s each on 16 vCPUs (Intel Xeon), summing to 74 s.", "r²SCAN single point with band energies, 3 runs (7 atoms, 560 k-points, spin-polarised): from 25 s (bands at 878 k-points) to 64 s (bands at 888 k-points) on 16 vCPUs (Intel Xeon), summing to 2.0 min.", "Together these used 7.9 vCPU-hours."]}}